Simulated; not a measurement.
{"formula": "ZrSiO4", "space_group": "I4_1/a", "property": "point defect", "of": {"defect": "P on Si's site"}, "method": {"name": "HSE06 supercell at one k-point, with the atoms held where r²SCAN left them after a search in PBEsol, and corrected for its size", "program": "VASP 6.6.1, with our DFT code for the band gap and the permittivities, and pydefect 0.10.1 for the correction", "known_error": "Twenty donors' levels were 0.13 eV from measured ones on average, but the eight deeper than 0.1 eV were 0.3 off and the worst 1.2."}, "notes": ["Charges from +1 to −1 were calculated, in a supercell of 96 atoms whose images lie 9.5 Å apart. There, at one mean-value k-point, away from Γ, VASP relaxed seven defect structures with PBEsol, and then, with r²SCAN, the best at each charge that the defect held. A relaxation stops, often at its first step in the second functional, once it is predicted to gain under 4 meV more in the first or 8 meV in the second, and that gain is counted. One that runs out of steps may have up to 50 meV left. The size correction (after Kumagai and Oba) uses a static permittivity of 13.6 to 15.6 by axis.", "The remaining notes are on the crystal's structure and ground state.", "The measured crystal that matches it was made under high pressure, and may be only metastable at normal pressure.", "A real form can lie above another if it is made at high pressure or temperature. DFT can also misrank two forms, as r²SCAN puts rutile above anatase, and hcp Co above bcc.", "The gap in r²SCAN is typically 20 to 30% too narrow, by our tests."], "caution": "Some of these results are doubtful; see the notes after them.", "structure": {"origin_choice": 2, "cell": {"a": 4.739, "c": 10.534}, "sites": [["Zr", "4a", 0, 0.25, 0.125], ["Si", "4b", 0, 0.25, 0.625], ["O", "16f", 0.1569, 0.0087, 0.2977]], "relaxed_in": "r²SCAN", "starting_structure": "a measured one from the Crystallography Open Database"}, "values": {"stable_charges": null, "transition_levels": null}, "ground_state": {"method": "r²SCAN", "program": "our DFT code", "energy_above_hull_meV_per_atom": 69, "magnetic_order": "none"}, "notes_on_the_results": {"notes": ["VASP then ran HSE06 on four of the defect's structures and on the perfect cell, with the atoms held. Those are the states that were stable in r²SCAN or might become so, and the hybrid hasn't tested any other charge. The valence-band top is the perfect cell's highest level, moved by r²SCAN's step from its k-point to the true top, and the gap of 6.0 eV is HSE06's by our DFT code.", "Its levels in HSE06 aren't settled, since not every run finished soundly.", "Counting from the valence-band top, the study from r²SCAN's energies, in the same gap, has (+1/0) at 4.89 eV. That study's energy at a charge of 0 isn't plain r²SCAN's, whose self-interaction tends to spread a carrier. The trapped electron's energy is taken from its orbital, as calculated in the same structure without that carrier.", "These further numbers aren't settled. By HSE06's own states, at +1, 0 and −1, (+1/0) lies 0.66 eV below the conduction-band bottom.", "The remaining notes are on the crystal's structure and ground state.", "The crystal lies 69 meV per atom above another structure of this formula, a measured one (COD 9005518) in space group I4_1/amd."]}, "run_times": {"this_property": ["Our DFT code, r²SCAN single point (12 atoms, 75 k-points): 5 s on 4 vCPUs (AMD EPYC).", "Our DFT code, HSE06 single point with band energies (12 atoms, 4×4×4 k-mesh, bands at 2 k-points): 21 s on 16 vCPUs (AMD EPYC).", "Our DFT code, r²SCAN single point with band energies (12 atoms, 147 k-points, bands at 4 k-points): 6 s on 4 vCPUs (AMD EPYC).", "Our DFT code, r²SCAN DFPT Γ-point phonons, permittivity and Born charges with their ground state (12 atoms, 75 k-points, further k-points of its own for the field's response): 12 s on 16 vCPUs (AMD EPYC).", "pydefect, finite-size charge corrections, 16 runs: 2 to 5 s each on 4 vCPUs (AMD EPYC), summing to 47 s.", "Its runs, timed or not, include those on the perfect crystal, and the semilocal search for the defect's structures."]}}